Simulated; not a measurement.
{"formula": "Y4PdZn3", "space_group": "P4/mmm", "property": "relaxed structure and formation energy", "method": {"name": "r²SCAN", "program": "dft", "known_error": "On alloys and other crystals with few anions or none in our tests, it missed measured formation enthalpies by 0.05 eV per atom and volumes by 1.5% on average. Its competing phases and elements may have used any of our builds. Put on one zero, their energies agreed within 0.13 meV per atom in nine of ten, but about one magnetic run in fifty ended in another state."}, "notes": ["A learned potential took the relaxation's first steps, and DFT finished it. No distortion of lower symmetry was looked for, except any that an order of spins or orbitals brings, so the crystal may be unstable against one.", "The hull is built from a list of measured and predicted phases of these elements, in the same method. Most of those were relaxed by a learned potential and then loosely by DFT, which in a few left the potential's cell as it was.", "In our tests the cohesive energies of 22 transition metals missed by 0.4 eV per atom on average, and a compound carries its elements' errors in proportion.", "The states at the Fermi level are averaged over about 0.1 eV.", "A label such as Y1 counts that element's sites, in the structure's order.", "The formation energy is relative to hcp Y (ferromagnetic in r²SCAN, unlike the real metal; the moments lower that metal by about 40 meV per Y atom), fcc Pd (ferromagnetic in r²SCAN, unlike the real metal; the moments lower that metal by about 10 meV per Pd atom) and hcp Zn.", "Our list of phases has no other structure of this formula, so none was compared."], "values": {"formation_energy_eV_per_atom": -0.517, "energy_above_hull_meV_per_atom": 3, "cohesive_energy_eV_per_atom": 3.64, "band_gap_eV": 0.0, "states_at_fermi_level_per_eV_per_atom": 0.74, "unenhanced_sommerfeld_coefficient_mJ_per_K2_per_mol_of_atoms": 1.74, "density_g_per_cm3": 6.13, "volume_Å3_per_atom": 22.3, "magnetic_order": "none", "dimensions_of_bonding": 3, "is_polar": false, "nearest_neighbours_Å": {"Y–Pd": 3.04, "Y–Zn": 3.07}, "neighbours": {"Y1": "4 Pd at 3.04 Å, 4 Zn at 3.10 Å and 6 Y (1 at 3.41, 4 at 3.56 and 1 at 3.57 Å)", "Y2": "8 Zn (4 at 3.07 and 4 at 3.08 Å) and 6 Y (1 at 3.55, 4 at 3.56 and 1 at 3.57 Å)", "Pd": "8 Y at 3.04 Å, 2 Zn at 3.52 Å and 4 Pd at 3.56 Å", "Zn1": "8 Y at 3.08 Å", "Zn2": "8 Y (4 at 3.07 and 4 at 3.10 Å)"}, "shortest_distances_of_other_pairs_Å": {"Zn–Zn": 3.53}, "lowest_mixture_of_other_formulas": [{"formula": "YZn", "space_group": "Pm-3m", "share_of_atoms": 0.75, "formation_energy_eV_per_atom": -0.386}, {"formula": "YPd", "space_group": "Cmcm", "share_of_atoms": 0.25, "formation_energy_eV_per_atom": -0.921, "structure_is_from": "the Materials Project"}], "energy_above_that_mixture_meV_per_atom": 3}, "structure": {"cell": {"a": 3.557, "c": 14.094}, "sites": [["Y", "2g", 0, 0, 0.1209], ["Y", "2g", 0, 0, 0.374], ["Pd", "1c", 0.5, 0.5, 0], ["Zn", "1d", 0.5, 0.5, 0.5], ["Zn", "2h", 0.5, 0.5, 0.2496]], "relaxed_in": "r²SCAN", "before_relaxation": {"source": "a calculated one from the Alexandria database", "space_group": "P4/mmm", "cell": {"a": 3.58, "c": 14.098}, "sites": [["Y", "2g", 0, 0, 0.1214], ["Y", "2g", 0, 0, 0.3741], ["Pd", "1c", 0.5, 0.5, 0], ["Zn", "1d", 0.5, 0.5, 0.5], ["Zn", "2h", 0.5, 0.5, 0.2496]]}}, "notes_on_the_results": {"notes": ["The relaxed crystal is itself among the listed phases, one from Alexandria.", "No lower state came from starting with parallel or opposed spins."]}, "run_times": {"relaxation_and_ground_state": ["The learned potential PET-MAD, first guess at the structure, which DFT may not use (8 atoms): 11 s on 4 vCPUs (Intel Xeon).", "r²SCAN single point (8 atoms, 50 k-points, spin-polarised): 15 s on 4 vCPUs (AMD EPYC).", "r²SCAN relaxation (8 atoms, 256 k-points, 4 steps): 15 s on 4 vCPUs (AMD EPYC).", "r²SCAN single point, 11 runs: from 8 s (8 atoms, 196 k-points, light settings) to 43 s (16 atoms, 98 k-points, spin-polarised, light settings) on 4 vCPUs (AMD EPYC), summing to 3.3 min.", "r²SCAN single point (16 atoms, 128 k-points, spin-polarised, light settings): 16 s on 16 vCPUs (AMD EPYC).", "r²SCAN relaxation (8 atoms, 484 k-points, 4 steps): 10 s on 16 vCPUs (AMD EPYC).", "r²SCAN single point with band energies (8 atoms, 256 k-points, bands at 141 k-points): 7 s on 16 vCPUs (AMD EPYC).", "Together these used 25 vCPU-minutes."]}}